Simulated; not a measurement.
{"step": "C2H5* → C2H4* + H*", "face": "RuAl(110)", "about": "Part of a network of reactions for the thermal atomic layer deposition of RuAl on itself. The slab was cut from the crystal at rev-vdW-DF2's lattice (a = 2.993 Å), and is 6.3 Å thick, with its lowest 50% of atoms held and Al and Ru outermost. In rev-vdW-DF2 its surface energy is 42% above that of the lowest face that was tried, (100), at chemical potentials midway between those of the film's equilibria with its two neighbouring solids. In rev-vdW-DF2's tests of this slab with Cl, CO and an adatom, a finer k-mesh than the energies' moved an energy of adsorption by up to 0.007 eV (0.4%), a wider cell (where the site was the same) by 0.01 eV (0.6%), and more held layers by 0.05 eV (2.7%), where the percentages are of those energies' mean size. The clean slab has no moment in rev-vdW-DF2, but r²SCAN+rVV10 has a magnetic state that is 1 meV an atom lower, which isn't used.", "method": "Plane-wave PAW DFT in our DFT code. rev-vdW-DF2 made the structures and vibrations, from starts that learned potentials proposed, and r²SCAN+rVV10, optB88-vdW and RPBE are single points on those structures. optB88-vdW is close kin to rev-vdW-DF2, so their agreement shows little, and RPBE has no dispersion, so it binds large fragments too weakly. A star marks what is adsorbed. Each fragment is alone in its cell on a clean face, where a film that grows is crowded and rough. Energies are electronic, with no zero-point energy unless they say so. The slab is Al32Ru32, with its lowest 32 atoms held, in a cell of 1.01 nm² by 22.5 Å, with a dipole correction. Its k-mesh is 2×2 shifted for structures and 3×3 for energies, which are extrapolated from a Gaussian smearing of 0.2 eV. Each energy had a search for lower electronic states. rev-vdW-DF2's also tested for a magnet, and the other methods have spin only where it found one. Wavenumbers are with the slab held still, so by the reduced mass the stretch of a bond to one of its atoms is too low, by up to about half where that atom is much the lighter. Reactants and products are each at their lowest found, and apart, from runs that aren't among those timed here. Atoms count as bonded within 1.22 times the sum of their covalent radii plus 0.1 Å, and hollows of different stacking aren't told apart.", "search": "The learned potential PET-MAD began 18 scans and 40 guesses with the bonds half made, and refined the lowest, which it also tried at 24 other places. Another learned potential climbed from 32 copies of the lowest tops. DFT tried 1 of the lowest paths, and a lower one may exist. Moves between sites and conformers are taken to be faster than the step. One calculator jumped between all these structures, which is the likely cause of any warning on its trajectory's energy.", "known_errors": ["Against 15 barriers of small molecules on Ru, Rh, Ir and NiAl, derived from measurements (three are those of functionals that match molecular beams, one of them RPBE), the mean absolute error was 0.41 eV (46% of the mean size) in rev-vdW-DF2, 0.50 (55%) in r²SCAN+rVV10, 0.35 (39%) in optB88-vdW and 0.16 (18%) in RPBE. On average rev-vdW-DF2 put the 7 from the gas 0.56 eV (77%) too low, the 5 splittings on the surface 0.29 eV (31%) too low and the 3 recombinations 0.28 eV (22%) too high. In rev-vdW-DF2, 29 differences between them of over 0.2 eV (0.87 on average) were 58% off, and 86% had the right sign. So rev-vdW-DF2 missed our pass mark (0.2 eV and 25%, with differences under 50% off and 85% right in sign). RPBE met it. Trends between faces are barely tested. No measured case had a halogen, a precursor or a large ligand, or was on Mo or a silicide.", "A random 162 steps were searched again on PET-MAD alone, about three times as hard and from another seed. In rev-vdW-DF2 its top was over 0.1 eV lower (about 14% of a typical barrier) in 24, and that much higher in 11. Only 10 of the lower ones were converged saddles that lead to the products, and those were at most 0.5 eV lower.", "As a test of the program alone, VASP made r²SCAN+rVV10 single points on the same structures for 1099 steps of smaller fragments without spin. Its barriers differed from our DFT code's by a mean 0.004 eV (0.6% of their mean size), and by at most 0.03."], "outcome": "The top is a saddle that was converged on DFT's forces, with a negative curvature along its mode. DFT relaxations from its two sides gave the structures before and after it. Those could stop at 0.05 eV/Å, so either may be a shelf and no true minimum.", "top_above_the_reactants_eV": {"rev-vdW-DF2": 0.1, "r²SCAN+rVV10": 0.11, "optB88-vdW": 0.13, "RPBE": 0.11, "range": "0.03 eV, 27% of their mean size (0.03 eV without RPBE)"}, "reaction_energy_eV": {"rev-vdW-DF2": -0.46, "r²SCAN+rVV10": -0.48, "optB88-vdW": -0.45, "RPBE": -0.42, "range": "0.06 eV, 13% of their mean size (0.03 eV without RPBE)", "signs": "agree"}, "rates": {"about": "By transition-state theory, at kT/h over the highest in free energy of the top and the two sides, with no tunnelling, diffusion or count of equivalent paths. Where two fragments meet, a constant is per site, and is to be multiplied by both coverages. The adsorbate's atoms vibrate harmonically on a rigid slab, with imaginary modes and those under 50 cm⁻¹ raised to that, which understates the entropy of what is loosely bound.", "°C": [200, 300, 400], "forward": {"rev-vdW-DF2_zero_point_change_to_the_top_eV": -0.09, "rev-vdW-DF2_prefactor_over_the_top_at_300_°C_per_s": "9.1e+12", "log10_rate_constant_per_s": {"rev-vdW-DF2": [12.8, 12.9, 12.9], "r²SCAN+rVV10": [12.7, 12.8, 12.9], "optB88-vdW": [12.5, 12.6, 12.7], "RPBE": [12.6, 12.7, 12.8], "range": [0.3, 0.3, 0.2], "range_without_RPBE": [0.3, 0.3, 0.2]}}, "backward": {"rev-vdW-DF2_zero_point_change_to_the_top_eV": 0.0, "rev-vdW-DF2_prefactor_over_the_top_at_300_°C_per_s": "6.8e+12", "log10_rate_constant_per_s": {"rev-vdW-DF2": [6.8, 7.9, 8.6], "r²SCAN+rVV10": [6.5, 7.6, 8.4], "optB88-vdW": [6.6, 7.7, 8.5], "RPBE": [7.0, 8.1, 8.8], "range": [0.5, 0.5, 0.4], "range_without_RPBE": [0.3, 0.3, 0.2]}}}, "in_rev-vdW-DF2": {"apart": {"C2H5*": "C to 1 Al and 2 Ru; H to 1 Ru (×2); C to 1 Ru", "C2H4*": "C to 1 Ru; C to 1 Al and 2 Ru; H to 1 Ru", "H*": "H to 2 Ru"}, "along_the_path": {"before": {"eV_against_the_top_on_the_structures_mesh": -0.11, "parting_C4–H7_Å": 1.2, "bonded": "C to 1 Al and 2 Ru; H to 1 Ru (×2); C to 1 Ru"}, "top": {"eV_against_the_top_on_the_structures_mesh": 0.0, "parting_C4–H7_Å": 1.51, "bonded": "C to 1 Al and 2 Ru; H to 1 Ru (×2); C to 1 Ru"}, "after": {"eV_against_the_top_on_the_structures_mesh": -0.55, "parting_C4–H7_Å": 2.46, "bonded": "C to 1 Al and 2 Ru; H to 1 Ru; C to 1 Ru; H to 1 Al and 2 Ru"}}, "at_the_top": {"bonds_to_the_slab_Å": {"C1–Ru(s)": [2.23, 2.38], "C1–Al(s)": [2.46], "H3–Ru(s)": [1.96], "C4–Ru(s)": [2.23], "H7–Ru(s)": [1.68]}, "own_bonds_Å": {"C1–H2": 1.1, "C1–H3": 1.16, "C1–C4": 1.47, "C4–H5": 1.09, "C4–H6": 1.09}, "bader_charge_e": -0.39, "bader_charges_e": {"C1": -0.35, "H2": 0.02, "H3": 0.0, "C4": -0.09, "H5": 0.04, "H6": 0.05, "H7": -0.07}, "work_function_eV": {"clean": 4.91, "with_it": 4.34}, "d_band_centre_of_the_bonded_atoms_when_clean_eV": -0.83, "largest_move_of_a_slab_atom_Å": 0.25, "wavenumbers_cm-1": "803i 111 136 230 352 354 513 721 885 988 1059 1099 1150 1187 1331 1422 1823 2340 2929 2995 3068", "structure_Å": "C1 0.00 0.00 1.81; H2 0.81 -0.63 2.20; H3 -1.00 -0.57 1.95; C4 -0.01 1.34 2.40; H5 -0.98 1.71 2.75; H6 0.80 1.55 3.11; H7 0.36 2.54 1.55; Al(s) 1.29 -0.93 -0.07; Ru(s) -1.36 -0.82 0.04; Ru(s) 0.36 1.52 0.21"}}, "run_times": ["a search for a fragment's poses with the learned potential PET-MAD (71 atoms): 154 s on 16 vCPUs (AMD EPYC).", "a search for a step's saddles with the learned potential PET-MAD (71 atoms): 562 s on 16 vCPUs (Intel Xeon).", "rev-vdW-DF2 search for a saddle and its ends in our DFT code, with the learned potential PET-MAD choosing the steps (71 atoms): 155 s on 16 vCPUs (AMD EPYC).", "rev-vdW-DF2 relaxation of a slab in our DFT code (64 atoms): 22 s on 16 vCPUs (AMD EPYC).", "rev-vdW-DF2 single point on a slab in our DFT code, with a search for lower electronic states, 3 runs (64 to 71 atoms): 40 to 566 s each on 16 vCPUs (Intel Xeon).", "r²SCAN+rVV10 single point on a slab in our DFT code, with a search for lower electronic states, 2 runs (64 to 71 atoms): 60 to 346 s each on 16 vCPUs (AMD EPYC, Intel Xeon).", "optB88-vdW single point on a slab in our DFT code, with a search for lower electronic states, 2 runs (64 to 71 atoms): 61 to 122 s each on 16 vCPUs (Intel Xeon).", "RPBE single point on a slab in our DFT code, with a search for lower electronic states, 2 runs (64 to 71 atoms): 22 to 33 s each on 16 vCPUs (AMD EPYC, Intel Xeon).", "searches for saddles and their ends with a learned potential, and not DFT (71 atoms): 11 s on one shared H100.", "rev-vdW-DF2 force constants of an adsorbate by finite differences in our DFT code, 2 runs (71 atoms): 146 to 719 s each on 16 vCPUs (AMD EPYC, Intel Xeon)."]}